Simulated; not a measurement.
{"formula": "EuCuScTe3", "space_group": "Cmcm", "property": "relaxed structure and formation energy", "method": {"name": "r²SCAN+rVV10", "program": "our DFT code"}, "notes": ["A learned potential took the relaxation's first steps, and DFT finished it. No distortion of lower symmetry was looked for, except any that an order of spins or orbitals brings, so the crystal may be unstable against one.", "The values with spin–orbit coupling rest on a further run, with no atom moved and the spins started along c. All the others leave it out. In our tests on six compounds, our DFT code and VASP differed by 0.01 eV per atom on average in the coupling's effect on the formation energy.", "The hull is built from a list of measured and predicted phases of these elements, in the same method. Most of those were relaxed by a learned potential and then loosely by DFT, which in a few left the potential's cell as it was.", "In our tests the cohesive energies of 22 transition metals missed by 0.4 eV per atom on average, and a compound carries its elements' errors in proportion.", "A label such as Te1 counts that element's sites, in the structure's order.", "r²SCAN can make the volume of a compound of divalent Eu 5% too small.", "r²SCAN+rVV10 can choose the wrong magnetic order, or give one to a crystal that really has none."], "caution": "Some of these results are doubtful; see the notes after them.", "structure": {"cell": {"a": 4.211, "b": 14.063, "c": 10.856}, "sites": [["Eu", "4c", 0, 0.2423, 0.25], ["Cu", "4c", 0, 0.5302, 0.25], ["Sc", "4a", 0, 0, 0], ["Te", "4c", 0, 0.9206, 0.25], ["Te", "8f", 0, 0.3606, 0.5572]], "relaxed_in": "r²SCAN+rVV10", "before_relaxation": {"source": "a calculated one from the Alexandria database", "space_group": "Cmcm", "cell": {"a": 4.236, "b": 14.202, "c": 10.946}, "sites": [["Eu", "4c", 0, 0.2397, 0.25], ["Cu", "4c", 0, 0.5294, 0.25], ["Sc", "4a", 0, 0, 0], ["Te", "4c", 0, 0.9191, 0.25], ["Te", "8f", 0, 0.361, 0.5569]]}}, "values": {"formation_energy_eV_per_atom": -1.288, "energy_above_hull_meV_per_atom": 0, "cohesive_energy_eV_per_atom": 4.33, "band_gap_eV": 0.07, "gap_is_direct": false, "least_direct_gap_eV": 0.13, "density_g_per_cm3": 6.65, "volume_Å3_per_atom": 26.78, "magnetic_order": "ferromagnetic", "kind_of_order_is_decided_in_this_method": false, "net_moment_μB_per_formula_unit": 7.0, "formation_energy_with_spin_orbit_eV_per_atom": -1.278, "band_gap_with_spin_orbit_eV": 0.0, "dimensions_of_bonding": 3, "is_polar": false, "nearest_neighbours_Å": {"Cu–Te": 2.6, "Sc–Te": 2.93, "Eu–Te": 3.27}, "neighbours": {"Eu": "8 Te (2 at 3.27, 4 at 3.30 and 2 at 3.73 Å) and 2 Cu at 3.65 Å", "Cu": "4 Te (2 at 2.60 and 2 at 2.61 Å), 4 Sc at 3.46 Å and 2 Eu at 3.65 Å [CuTe₄ tetrahedron]", "Sc": "6 Te (2 at 2.93 and 4 at 2.94 Å) and 4 Cu at 3.46 Å [ScTe₆ octahedron, angles 87 to 93°]", "Te1": "2 Cu at 2.61 Å (108° apart), 2 Sc at 2.93 Å and 2 Eu at 3.27 Å", "Te2": "1 Cu at 2.60 Å, 2 Sc at 2.94 Å and 3 Eu (2 at 3.30 and 1 at 3.73 Å)"}, "lowest_mixture_of_other_formulas": [{"formula": "EuSc2Te4", "space_group": "Pnma", "share_of_atoms": 0.583, "formation_energy_eV_per_atom": -1.604, "structure_is_by_analogy": true}, {"formula": "Eu2CuTe4", "space_group": "P-4m2", "share_of_atoms": 0.292, "formation_energy_eV_per_atom": -1.184, "structure_is_from": "the Materials Project"}, {"formula": "Cu", "share_of_atoms": 0.125}], "energy_above_that_mixture_meV_per_atom": -7}, "notes_on_the_results": {"notes": ["Through its 8 Te, Eu shares faces with 2 Eu, edges with 4 Eu, 3 Cu and 6 Sc, and corners with 4 Cu and 4 Sc. Through its 4 Te, Cu shares edges with 3 Eu and 4 Sc, and corners with 4 Eu and 2 Cu (Cu–Te–Cu 108°). Through its 6 Te, Sc shares edges with 6 Eu, 4 Cu and 2 Sc, and corners with 4 Eu and 2 Sc (Sc–Te–Sc 135°).", "The formation energy is relative to distorted bcc Eu (antiferromagnetic in r²SCAN+rVV10), fcc Cu, hcp Sc (ferromagnetic in r²SCAN+rVV10, unlike the real metal; the moments lower that metal by about 40 meV per Sc atom) and trigonal Te.", "Another structure of this formula, one from our own calculations in space group P2_1/m, lies 1 meV per atom below the crystal, which counts as a tie, and its volume is about 3% larger.", "The magnetic order is undecided, since the lowest states are too close to rank with confidence.", "The band gap is indirect, from Γ to a point near k = (0, 0.78, 0). Both edges of the gap belong to the majority spin. The least direct gap within one spin lies at a point near k = (0, 0.78, 0). r²SCAN puts europium's filled 4f states too high, so the real gap may be much wider than r²SCAN's. Here k is in the reciprocal axes of the conventional cell.", "With spin–orbit coupling it has no gap, as the valence and conduction bands, of both spins together, overlap by at least 0.04 eV."], "on_the_method": {"known_error": "On compounds with a large volume per atom in our tests, it missed measured formation enthalpies by 0.06 eV per atom and volumes by 1.7% on average. Its competing phases and elements may have used any of our builds. Put on one zero, their energies agreed within 0.13 meV per atom in nine of ten, but about one magnetic run in fifty ended in another state."}}, "run_times": {"relaxation_and_ground_state": ["The learned potential PET-OMat, first guess at the structure, which DFT may not use (12 atoms): 8 s on 4 vCPUs (AMD EPYC).", "Our DFT code, r²SCAN+rVV10 single point (12 atoms, 48 k-points, spin-polarised): 33 s on 4 vCPUs (Intel Xeon).", "Our DFT code, r²SCAN+rVV10 single point, 14 runs (spin-polarised): from 6 s (12 atoms, 120 k-points, light settings) to 1.9 min (24 atoms, 160 k-points) on 16 vCPUs, summing to 7.5 min.", "Our DFT code, r²SCAN+rVV10 relaxation (12 atoms, 144 k-points, spin-polarised, 5 steps): 42 s on 16 vCPUs (Intel Xeon).", "Our DFT code, r²SCAN+rVV10 single point with band energies, 3 runs (12 atoms, spin-polarised): from 28 s (96 k-points, bands at 16 k-points) to 87 s (320 k-points, bands at 150 k-points) on 16 vCPUs (Intel Xeon), summing to 2.8 min.", "Our DFT code, r²SCAN+rVV10+SOC single point with band energies (12 atoms, 96 k-points, bands at 16 k-points): 25 s on 16 vCPUs (AMD EPYC).", "Together these used 3.1 vCPU-hours."]}}